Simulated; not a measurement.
{"formula": "La2MnScSe6", "space_group": "P2_1/c", "property": "magnetic ground state among collinear orders", "method": {"name": "r²SCAN+rVV10", "program": "dft", "known_error": "On metals of V to Ni other than oxides and halides in our tests, it told rightly whether a magnet has a net moment or is an antiferromagnet in 82 of 96, made strong magnets' net moments 14% too large on average, and gave moments to 13 of 22 that have no magnetic order. Its competing phases and elements may have used any of our builds. Put on one zero, their energies agreed within 0.13 meV per atom in nine of ten, but about one magnetic run in fifty ended in another state."}, "notes": ["The moments are spins alone, and a site's is that within a sphere whose radius is about 0.4 of its atom's shortest bond.", "A label such as Se1 counts that element's sites, in the structure's order.", "Plain r²SCAN's moments in the antiferromagnetic metals that we tested were about right where the measured ones are large, but 1 to 2 μB too high where those are about 2 μB or less. Plain r²SCAN also gives moments, small or large, to many metals that have no magnetic order."], "caution": "Some of these results are doubtful; see the notes after them.", "values": {"magnetic_order": "antiferromagnetic", "kind_of_order_is_decided_in_this_method": false, "net_moment_μB_per_formula_unit": 0.0, "site_moments_μB": {"Mn": [3.83, -3.83], "Se1": [0.03, -0.03], "Se2": [0.05, -0.05], "Se3": [0.04, -0.04]}, "list_of_orders": [{"order": "the ground state's order (spins opposed in all of the Mn–Mn pairs at 6.68 Å and half at 7.00 Å)", "energy_meV_per_magnetic_atom": -0.3}, {"order": "parallel spins", "energy_meV_per_magnetic_atom": 0}, {"order": "spins opposed in none of the Mn–Mn pairs at 6.68 Å and half at 7.00 Å", "energy_meV_per_magnetic_atom": 2.6}, {"order": "spins opposed in none of the Mn–Mn pairs at 6.68 Å and all at 7.00 Å", "energy_meV_per_magnetic_atom": 4.6}]}, "structure": {"cell": {"a": 6.68, "b": 7.591, "c": 11.767, "beta": 124.15}, "sites": [["La", "4e", 0.2037, 0.109, 0.7477], ["Mn", "2a", 0, 0, 0], ["Sc", "2d", 0.5, 0, 0.5], ["Se", "4e", 0.1185, 0.181, 0.4444], ["Se", "4e", 0.2688, 0.6777, 0.4481], ["Se", "4e", 0.3602, 0.0228, 0.2408]], "relaxed_in": "r²SCAN+rVV10", "starting_structure": "a calculated one from the Alexandria database"}, "ground_state": {"method": "r²SCAN+rVV10", "program": "dft", "energy_above_hull_meV_per_atom": 38}, "notes_on_the_results": {"notes": ["By their coarse meshes of k-points, the list's energies can be several meV off.", "The magnetic order is undecided, since the lowest states are too close to rank with confidence. One of them has a net moment of 4.0 μB per formula unit, and the values are for another. Spins are opposed in all of the Mn–Mn pairs at 6.68 Å and in half at 7.00 Å. The spins form alternating (1 1 −1) layers, 5.0 Å apart. With its spins parallel, the net moment is 4.00 μB per formula unit, which counts the spin outside the spheres too.", "This is the lowest state found from six collinear starts. The list's distances and energies, per Mn, are from rougher runs with fewer k-points, on the structure relaxed from parallel spins. With the full k-points, and relaxed only where that promised a gain, this state lies 0.4 meV per Mn below parallel spins. Relaxing this order promised next to no gain, so its structure is the one to which the parallel start relaxed. The list leaves out further states, from +4.7 up.", "The ground state's bands, in r²SCAN+rVV10, touch or overlap only slightly, and that functional can close a real gap."]}}